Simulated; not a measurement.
{"property": "binding energies and charge levels of a defect pair", "host": "hafnon, HfSiO₄", "formula": "HfSiO4", "space_group": "I4_1/amd", "defect": "B on a site of Si next to Y on a site of Hf", "symbol": "B_Si–Y_Hf", "method": "The defects' values and the gaps are calculated by DFT, and not measured. The main ones are the hybrid HSE06's, with PBE0's and r²SCAN's beside them where those were obtained. The program is the DFT code, a plane-wave PAW code, at 420 eV, with one mean-value k-point in each supercell. In every functional the cell is held at r²SCAN's lattice, and the host's sites and the distances between them are r²SCAN's. At each charge r²SCAN relaxed many starts in the small cell (sites, bonds made or broken, spins and random moves), and the best of those in the main cell. HSE06 then relaxed the best few at the charges that might be stable, with further starts where a carrier might settle on one atom. PBE0, whose gap is wider, relaxed HSE06's lowest states again. Charged cells have Kumagai and Oba's correction (Phys. Rev. B 89, 195205), by our own code, with the static permittivity. Band edges are the perfect crystal's in the same functional, a hybrid's from a coarse mesh plus r²SCAN's change to a fine one, and they aren't shifted to the measured gap. As a check of the size, r²SCAN's lowest structures were relaxed again in the large cell. There is no spin–orbit coupling, dispersion term or vibrational energy. Each run's spin is collinear and fixed. Open shells with no net spin were tried only on dangling bonds in a covalent crystal, or where some moments had turned over by themselves. Holes on separate anions were mostly tried only with parallel spins, so their net spin is undecided.", "known_error": "Against 60 measured levels of pairs, most of them in Si and none a deep one in an oxide, this method's HSE06 missed by 0.09 eV on average and by at most 0.42, so close levels or spins may be in the wrong order, and 14 of the 60 came out metastable or at or beyond a band's edge. Against 18 measured binding energies HSE06 missed by 0.21 eV on average and by at most 0.74, nearly always binding too strongly. Other functionals' values weren't checked against measurements. Levels in wide-gap oxides and nitrides are probably less sure, since they move with the share of exact exchange. The large cell moved about 95% of r²SCAN's levels and bindings by 0.09 eV or less, though it tends to move a layered host's further. Searching 61 defects again, with three times the random moves, found a lower state in HSE06 for 5 of them, by 0.2 to 0.5 eV, and at 7 of 183 stable charges.", "definitions": "The two parts are nearest neighbours of their kinds of site, and an interstitial lies beside its partner or on an atom beside it. A binding energy is the separate parts' energy less the pair's, so it's positive where they attract. At a fixed charge the parts share it in the cheapest way that their counted states allow, which may leave a hole (h⁺) or an electron (e⁻) to the crystal. At a given Fermi level each has its own stable charge, and electrons come and go at that level. A neutral defect is the lowest of its neutral state and its charged ones with their carriers given to the crystal, at the band's edge or self-trapped. Each charge has the lowest sites, shape and spin that were found for it, so a level may join states on unlike sites. Levels are thermodynamic. Stable charges, structures and unlabelled values are HSE06's. A level at or just beyond an edge is of a localised state, and may lie inside the real gap, above all where HSE06's is too narrow. Another functional's values are for the same charges, from its own valence band, and may lie outside its own gap. They're left out where no such state was obtained in it, or its lowest isn't counted. A state isn't counted if a carrier has over 30% of its weight spread on the far half of the atoms, so shallow, hydrogen-like levels are missing, and such a donor or acceptor shows as charged across the gap. Nor is one in which the host breaks down at an extreme charge, by joining its anions with more holes than the parts bring or by further atoms leaving their sites, though most that have a milder charge's shape do count, as do most pairs with v_O at +2. Such states weren't searched in full. A state's energy is its cell's less the perfect cell's, with its electrons exchanged at the valence band's top and no reservoir for its atoms. Its nearest atoms are in Å from its middle. An atom's moment is the spin in its share of the cell, which can be a neighbour's dangling bond's. A small v is a vacancy.", "notes_with_values_in_HSE06_unless_they_name_another_method": ["Some of these results are doubtful; see the notes after them."], "band_gap_eV": {"HSE06": 7.24, "PBE0": 8.02, "r2SCAN": 6.0}, "binding_energies": {"at_fixed_charge": [{"reaction": "B_Si(+1) + Y_Hf(-1) → B_Si–Y_Hf(0)", "binding_eV": {"HSE06": 1.17, "PBE0": 1.16, "r2SCAN": 0.7, "r2SCAN_in_the_large_cell": 0.69}}, {"reaction": "B_Si(0) + Y_Hf(-1) → B_Si–Y_Hf(-1)", "binding_eV": {"HSE06": 0.27, "PBE0": 0.26, "r2SCAN": 0.2, "r2SCAN_in_the_large_cell": 0.18}}, {"reaction": "B_Si(-1) + Y_Hf(-1) → B_Si–Y_Hf(-2)", "binding_eV": {"HSE06": -0.19, "PBE0": -0.19, "r2SCAN": -0.19, "r2SCAN_in_the_large_cell": -0.22}}], "by_fermi_level_in_HSE06": [{"fermi_level": "the valence band's top", "reaction": "B_Si(+1) + Y_Hf(0) + e⁻ → B_Si–Y_Hf(0)", "binding_eV": {"HSE06": 0.86}}, {"fermi_level": "mid-gap", "reaction": "B_Si(-1) + Y_Hf(-1) → B_Si–Y_Hf(-2)", "binding_eV": {"HSE06": -0.19}}, {"fermi_level": "the conduction band's bottom", "reaction": "B_Si(-1) + Y_Hf(-1) → B_Si–Y_Hf(-2)", "binding_eV": {"HSE06": -0.19}}], "between_neutral_defects_in_HSE06": {"binding_eV": {"HSE06": 1.51}, "with_their_carriers_in_the_crystal": []}, "further_apart_in_r2SCAN": {"charge": -2, "about": "Some pairings beyond nearest neighbours, on the nearest pair's kinds of site, each relaxed once at its spin, with no search. A negative energy means that it's bound more strongly.", "pairings": [{"sites_apart_Å": 4.65, "energy_above_the_nearest_pair_eV": {"r2SCAN": 0.0}}]}}, "stable_charges_in_HSE06": [0, -1, -2], "charge_transition_levels": [{"transition": "(0/-1)", "above_valence_band_eV": {"HSE06": 1.55, "PBE0": 1.94, "r2SCAN": 0.42, "r2SCAN_in_the_large_cell": 0.42}, "below_conduction_band_in_HSE06_eV": 5.69}, {"transition": "(-1/-2)", "above_valence_band_eV": {"HSE06": 1.61, "PBE0": 2.0, "r2SCAN": 0.9, "r2SCAN_in_the_large_cell": 0.91}, "below_conduction_band_in_HSE06_eV": 5.63}], "parts_alone": {"B_Si": {"stable_charges_in_HSE06": [1, 0, -1], "charge_transition_levels": [{"transition": "(+1/0)", "above_valence_band_eV": {"HSE06": 0.65, "PBE0": 1.03, "r2SCAN": -0.08, "r2SCAN_in_the_large_cell": -0.09}, "below_conduction_band_in_HSE06_eV": 6.59}, {"transition": "(0/-1)", "above_valence_band_eV": {"HSE06": 1.15, "PBE0": 1.55, "r2SCAN": 0.52, "r2SCAN_in_the_large_cell": 0.52}, "below_conduction_band_in_HSE06_eV": 6.09}]}, "Y_Hf": {"stable_charges_in_HSE06": [0, -1], "charge_transition_levels": [{"transition": "(0/-1)", "above_valence_band_eV": {"HSE06": 0.31, "PBE0": 0.68}, "below_conduction_band_in_HSE06_eV": 6.93}]}}, "states": [{"method": "HSE06", "charge": 0, "stable_for_fermi_levels_eV": [0.0, 1.55], "net_spin_μB": 0, "structure": "One B lies 0.36 Å from a 4-fold site of Si, with 4 O at 1.38 to 1.52 Å. One Y lies on an 8-fold site of Hf, with 8 O at 2.17 to 2.68 Å. Those two atoms are 3.82 Å apart. Of the host's other atoms, these have drawn together: O–O from 2.43 to 1.49 Å.", "energy_eV": {"HSE06": 12357.3}, "of_which_Kumagai_Oba_correction_eV": 0, "nearest_atoms": ["B 1.68 0.00 0.92", "Y -1.68 0.00 -0.92", "O 1.65 -1.14 1.69", "O 1.65 1.15 1.69", "O 2.45 0.00 -0.37", "O 0.95 0.00 -0.42", "O -3.81 -0.01 -0.54", "O -1.61 2.17 -1.33", "O -1.61 -2.17 -1.33", "O -1.58 1.24 1.06", "O -1.58 -1.25 1.06", "O -2.88 0.00 -2.93", "O -0.38 0.00 -2.89", "Hf 1.65 0.00 3.58"], "next_state_found": {"method": "HSE06", "higher_by_eV": {"HSE06": 0.06}, "net_spin_μB": 0, "structure": "One B lies 0.50 Å from a 4-fold site of Si, with 3 O at 1.34 to 1.41 Å. One Y lies on an 8-fold site of Hf, with 8 O at 2.16 to 3.02 Å. Those two atoms are 3.78 Å apart. Of the host's other atoms, these have drawn together: O–O from 2.43 to 1.45 Å."}}, {"method": "HSE06", "charge": -1, "stable_for_fermi_levels_eV": [1.55, 1.61], "net_spin_μB": 1, "structure": "One B lies on a 4-fold site of Si, with 4 O at 1.46 to 1.48 Å. One Y lies on an 8-fold site of Hf, with 8 O at 2.22 to 2.45 Å. Those two atoms are 3.72 Å apart. Its largest moments, in μB, are 0.48 on O and 0.47 on O.", "energy_eV": {"HSE06": 12358.853}, "of_which_Kumagai_Oba_correction_eV": 0.243, "nearest_atoms": ["B 1.67 0.00 0.81", "Y -1.67 0.00 -0.81", "O 1.61 -1.14 1.72", "O 1.61 1.14 1.72", "O 0.72 0.00 -0.32", "O 2.75 0.00 -0.20", "O -1.69 -2.18 -1.23", "O -1.69 2.18 -1.23", "O -3.86 -0.01 -0.44", "O -1.68 1.25 1.16", "O -1.68 -1.25 1.16", "O -0.44 0.00 -2.81", "O -2.94 0.01 -2.83", "Hf 1.59 0.00 3.58"], "next_state_found": {"method": "HSE06", "higher_by_eV": {"HSE06": 0.14}, "net_spin_μB": 1, "structure": "One B lies on a 4-fold site of Si, with 4 O at 1.43 to 1.61 Å. One Y lies on an 8-fold site of Hf, with 8 O at 2.19 to 2.47 Å. Those two atoms are 3.06 Å apart. Its largest moments, in μB, are 0.87 on O."}}, {"method": "HSE06", "charge": -2, "stable_for_fermi_levels_eV": [1.61, 7.24], "net_spin_μB": 0, "structure": "One B lies on a 4-fold site of Si, with 4 O at 1.45 to 1.52 Å. One Y lies on an 8-fold site of Hf, with 8 O at 2.23 to 2.42 Å. Those two atoms are 3.58 Å apart.", "energy_eV": {"HSE06": 12360.465}, "of_which_Kumagai_Oba_correction_eV": 0.729, "nearest_atoms": ["B 1.64 0.00 0.72", "Y -1.64 0.00 -0.72", "O 0.55 0.00 -0.24", "O 2.80 0.00 -0.22", "O 1.62 1.14 1.72", "O 1.61 -1.14 1.72", "O -1.71 -2.19 -1.15", "O -1.71 2.19 -1.15", "O -3.87 -0.01 -0.37", "O -0.43 0.00 -2.73", "O -1.74 1.26 1.25", "O -1.74 -1.26 1.26", "O -2.95 0.01 -2.76", "Hf 1.58 0.00 -2.10", "Hf 1.58 0.00 3.57"], "next_state_found": {"method": "HSE06", "higher_by_eV": {"HSE06": 0.22}, "net_spin_μB": 0, "structure": "One B lies on a 4-fold site of Si, with 4 O at 1.48 to 1.52 Å. One Y lies on an 8-fold site of Hf, with 8 O at 2.22 to 2.46 Å. Those two atoms are 2.90 Å apart."}}, {"method": "HSE06", "charge": -3, "stable_for_fermi_levels_eV": null, "net_spin_μB": 1, "structure": "One B lies 0.94 Å from a 4-fold site of Si, with 3 O at 1.42 to 1.45 Å. One Y lies on an 8-fold site of Hf, with 8 O at 2.22 to 2.42 Å. Those two atoms are 3.53 Å apart. Its largest moments, in μB, are 0.36 on B and 0.19 on Si.", "energy_eV": {"HSE06": 12368.831}, "of_which_Kumagai_Oba_correction_eV": 1.474}, {"method": "HSE06", "charge": -4, "stable_for_fermi_levels_eV": null, "net_spin_μB": 0, "structure": "One B lies between the sites, with 3 O at 1.49 to 1.54 Å and 1 Si at 2.06 Å. One Y lies on an 8-fold site of Hf, with 8 O at 2.18 to 2.44 Å. A 4-fold site of Si is empty, 1.17 Å from the B and 3.50 Å from the Y. Those two atoms are 3.53 Å apart.", "energy_eV": {"HSE06": 12375.317}, "of_which_Kumagai_Oba_correction_eV": 2.47}, {"method": "HSE06", "charge": -5, "stable_for_fermi_levels_eV": null, "net_spin_μB": 1, "structure": "One B lies between the sites, with 2 O at 1.39 to 1.42 Å and 1 Si at 2.04 Å. One Y lies on an 8-fold site of Hf, with 8 O at 2.18 to 2.41 Å. A 4-fold site of Si is empty, 1.55 Å from the B and 3.56 Å from the Y. Those two atoms are 3.13 Å apart. Its largest moments, in μB, are 0.40 on Hf and 0.20 on B.", "energy_eV": {"HSE06": 12383.837}, "of_which_Kumagai_Oba_correction_eV": 3.705}], "search": {"charges_tried": [-6, -5, -4, -3, -2, -1, 0, 1, 2], "r2SCAN_relaxations_in_the_small_cell": 565, "r2SCAN_relaxations_in_the_main_cell": 56, "HSE06_relaxations": 33}, "host_crystal": {"lattice": "relaxed in r²SCAN", "primitive_cell_Å": ["3.2908 3.2908 2.9857", "-3.2908 -3.2908 2.9857", "3.2908 -3.2908 -2.9857"], "atoms_Å": ["Hf 0.0000 -1.6454 0.7464", "Hf 3.2908 -1.6454 2.2393", "Si 3.2908 -1.6454 -0.7464", "Si 0.0000 -1.6454 3.7321", "O 3.2908 -2.8605 -1.8219", "O 0.0000 -0.4302 4.8076", "O 1.2151 -1.6454 2.6566", "O 2.0756 -1.6454 0.3291", "O 0.0000 -3.7210 1.1637", "O 3.2908 0.4302 1.8219", "O -1.2151 -1.6454 2.6566", "O 4.5059 -1.6454 0.3291"], "static_permittivity_in_r2SCAN_xx_yy_zz": [11.6, 11.6, 11.6], "supercells": {"small": {"atoms": 96, "nearest_image_Å": 11.1}, "main": {"atoms": 180, "nearest_image_Å": 13.7, "matrix": [[3, 1, 1], [-1, 0, 2], [-2, -3, -2]], "k_point": [0.23, -0.23, 0.25]}, "large": {"atoms": 360, "nearest_image_Å": 15.9}}}, "notes_on_the_results": {"notes_with_values_in_HSE06_unless_they_name_another_method": ["B_Si–Y_Hf(+1) has a state in which atoms of the host have joined or left their sites to take the further holes, which isn't counted. It would lie under the less positive charges for a Fermi level below 1.08 eV.", "As the cell gives it, B_Si would also take the charge -3 within 0.3 eV of the conduction band. That isn't counted, as those electrons may be the host's own, and so may those of any level as near to that band.", "B_Si(+2) has a state in which atoms of the host have joined or left their sites to take the further holes, which isn't counted. It would lie under the less positive charges for a Fermi level below 0.96 eV.", "As the cell gives it, Y_Hf would also take the charge -3 within 0.3 eV of the conduction band. That isn't counted, as those electrons may be the host's own, and so may those of any level as near to that band.", "Y_Hf(-3) has a state in which atoms of the host have left their sites to take the further electrons, which isn't counted. It would lie under the more positive charges for a Fermi level above 7.15 eV."]}, "run_times": ["search of many r²SCAN relaxations, four at a time, in the small cell, 11 runs (96 atoms): 1,374 to 4,262 s each on 16 vCPUs (AMD EPYC).", "r²SCAN relaxation, in the main cell, 58 runs: 76 to 798 s each on 8 vCPUs (AMD EPYC, Intel Xeon).", "HSE06 band edges, in the primitive cell (12 atoms): 20 s on 32 vCPUs (AMD EPYC).", "r²SCAN band edges, in the primitive cell, 2 runs (12 atoms): 6 to 15 s each on 32 vCPUs (AMD EPYC).", "HSE06 relaxation, in the main cell, 34 runs: 7 to 43 s each on one H100.", "r²SCAN relaxation, in the large cell, 4 runs: 5 to 14 s each on one H100.", "PBE0 relaxation, in the main cell, 4 runs: 6 to 11 s each on one H100.", "PBE0 band edges, in the primitive cell (12 atoms): 15 s on 32 vCPUs (AMD EPYC)."]}